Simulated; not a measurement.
{"formula": "BiMnTeO6", "space_group": "P2_1/c", "property": "relaxed structure and formation energy", "method": {"name": "r²SCAN+U (U = 1.7 eV on Mn)", "program": "dft", "known_error": "On oxides and halides with a U in our tests, it missed measured formation enthalpies by 0.03 eV per atom and volumes by 1% on average. Its competing phases and elements may have used any of our builds. Put on one zero, their energies agreed within 0.13 meV per atom in nine of ten, but about one magnetic run in fifty ended in another state."}, "notes": ["A learned potential took the relaxation's first steps, and DFT finished it. No distortion of lower symmetry was looked for, except any that an order of spins or orbitals brings, so the crystal may be unstable against one.", "The values with spin–orbit coupling rest on a further run, with no atom moved and the spins started along c. All the others leave it out. In our tests on four compounds of Pb, formation energies lay 0.12 eV per atom below measured enthalpies on average without the coupling, and 0.03 below with it.", "The hull is built from a list of measured and predicted phases of these elements, in the same method. Most of those were relaxed by a learned potential and then loosely by DFT, which in a few left the potential's cell as it was.", "The energies of the metals with a U, and of O₂, F₂ and Cl₂, each have a shift that is fitted to measured formation enthalpies.", "A label such as O1 counts that element's sites, in the structure's order.", "In our tests on oxides, the gap in r²SCAN with a U missed measured ones by 0.5 eV on average, and was about as often too wide as too narrow.", "r²SCAN+U can choose the wrong magnetic order, or give one to a crystal that really has none."], "caution": "Some of these results are doubtful; see the notes after them.", "structure": {"cell": {"a": 5.182, "b": 9.108, "c": 9.972, "beta": 90.09}, "sites": [["Bi", "4e", 0.2408, 0.2392, 0.5003], ["Mn", "4e", 0.2759, 0.585, 0.7454], ["Te", "4e", 0.2358, 0.5838, 0.2659], ["O", "4e", 0.0419, 0.0492, 0.6534], ["O", "4e", 0.0652, 0.0814, 0.1242], ["O", "4e", 0.1295, 0.748, 0.1551], ["O", "4e", 0.3977, 0.7326, 0.3728], ["O", "4e", 0.404, 0.0775, 0.8624], ["O", "4e", 0.4622, 0.0579, 0.3453]], "relaxed_in": "r²SCAN+U (U = 1.7 eV on Mn)", "before_relaxation": {"source": "a calculated one from the Open Quantum Materials Database", "space_group": "P2_1/c", "cell": {"a": 5.203, "b": 9.099, "c": 9.85, "beta": 90.14}, "sites": [["Bi", "4e", 0.2394, 0.2343, 0.5], ["Mn", "4e", 0.2743, 0.5837, 0.7446], ["Te", "4e", 0.2361, 0.5845, 0.2656], ["O", "4e", 0.0424, 0.0494, 0.6487], ["O", "4e", 0.0684, 0.0804, 0.1247], ["O", "4e", 0.1273, 0.7487, 0.1507], ["O", "4e", 0.3932, 0.7365, 0.3738], ["O", "4e", 0.4061, 0.0769, 0.8638], ["O", "4e", 0.4616, 0.059, 0.3494]]}}, "values": {"formation_energy_eV_per_atom": -1.533, "energy_above_hull_meV_per_atom": 0, "band_gap_eV": 1.56, "gap_is_direct": false, "least_direct_gap_eV": 1.62, "density_g_per_cm3": 6.88, "volume_Å3_per_atom": 13.08, "magnetic_order": "antiferromagnetic", "kind_of_order_is_decided_in_this_method": true, "net_moment_μB_per_formula_unit": 0.0, "formation_energy_with_spin_orbit_eV_per_atom": -1.466, "band_gap_with_spin_orbit_eV": 1.51, "dimensions_of_bonding": 3, "is_polar": false, "nearest_neighbours_Å": {"Mn–O": 1.9, "Te–O": 1.91, "Bi–O": 2.24}, "neighbours": {"Bi": "6 O at 2.24 to 2.54 Å [BiO₆ octahedron, uneven bonds, angles 84 to 96°]", "Mn": "6 O at 1.90 to 2.22 Å [MnO₆ octahedron, uneven bonds, angles 76 to 96°]", "Te": "6 O at 1.91 to 1.96 Å [TeO₆ octahedron, angles 80 to 96°]", "O1, O3, O5 and O6": "1 Te at 1.93 to 1.96 Å, 1 Mn at 1.90 to 1.98 Å (Te–O–Mn 98 to 104°) and 1 Bi at 2.32 to 2.54 Å", "O2 and O4": "1 Te at 1.91 to 1.92 Å, 1 Mn at 2.18 to 2.22 Å and 1 Bi at 2.24 to 2.27 Å"}, "shortest_distances_of_other_pairs_Å": {"Bi–Mn": 3.83}, "lowest_mixture_of_other_formulas": [{"formula": "Mn2TeO6", "space_group": "P312", "share_of_atoms": 0.5, "formation_energy_eV_per_atom": -1.665, "structure_is_from": "our own calculations"}, {"formula": "Bi2TeO6", "space_group": "P2_1/c", "share_of_atoms": 0.5, "formation_energy_eV_per_atom": -1.362, "structure_is_from": "our own calculations"}], "energy_above_that_mixture_meV_per_atom": -20}, "notes_on_the_results": {"notes": ["The lowest orders that were compared lie within 1 meV per magnetic atom of each other, so in this method the crystal would order only below about 10 K, if at all, unless other pairs of spins couple more strongly.", "Through its 6 O, Bi shares corners with 6 Mn and 6 Te. Through its 6 O, Mn shares edges with 3 Te, and corners with 6 Bi. Through its 6 O, Te shares edges with 3 Mn, and corners with 6 Bi.", "The formation energy is relative to rhombohedral Bi, Mn's fitted energy, trigonal Te and O₂'s fitted energy.", "Another structure of this formula, one from our own calculations in space group C2, lies 2 meV per atom above the crystal, which counts as a tie, and has nearly the same volume.", "The relaxed crystal is itself among the listed phases, one from OQMD.", "Occupations of the d shells' natural orbitals, out of 1 for each spin, with U = 1.7 eV on Mn: Mn, majority 1.00, 0.99 × 2, 0.98, 0.45 and minority 0.25, 0.15, 0.08, 0.07, 0.05.", "The electrons with a U may settle in several states, and this is the lowest that a search found in this cell.", "The band gap is indirect, from the zone-boundary point k = (0, 0.5, 0) to the zone-boundary point k = (0.5, 0, 0). The least direct gap lies at the zone-boundary point k = (0.5, 0, 0). Here k is in the reciprocal axes of the conventional cell."]}, "run_times": {"relaxation_and_ground_state": ["The learned potential PET-OMat, first guess at the structure, which DFT may not use (36 atoms): 10 s on 4 vCPUs (Intel Xeon).", "r²SCAN+U single point, 20 runs (spin-polarised): from 13 s (36 atoms, 24 k-points, light settings) to 90 s (36 atoms, 90 k-points) on 16 vCPUs (AMD EPYC), summing to 8.4 min.", "r²SCAN+U single point, 2 runs (36 atoms, 12 k-points, spin-polarised, light settings): 33 to 35 s each on 4 vCPUs (AMD EPYC).", "r²SCAN+U search for the lowest filling of the orbitals, 2 runs (36 atoms, 6 k-points, spin-polarised, light settings): 47 to 95 s each on 4 vCPUs (AMD EPYC).", "r²SCAN+U relaxation (36 atoms, 24 k-points, spin-polarised, 8 steps): 43 s on 16 vCPUs (AMD EPYC).", "r²SCAN+U single point with band energies, 4 runs (36 atoms, spin-polarised): from 31 s (16 k-points, bands at 14 k-points) to 2.7 min (90 k-points, bands at 76 k-points) on 16 vCPUs (AMD EPYC), summing to 6.0 min.", "r²SCAN+U+SOC single point with band energies (36 atoms, 16 k-points, bands at 14 k-points): 69 s on 16 vCPUs (AMD EPYC).", "Together these used 4.6 vCPU-hours."]}}